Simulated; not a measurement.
{"formula": "Mn2FeZnC", "space_group": "P4/mmm", "property": "altermagnetism and spin splitting", "method": {"name": "r²SCAN", "program": "dft", "known_error": "Its classing of a given order agreed with a second analysis for all 137 antiferromagnets in our tests, so it is as sure as the calculated order and structure."}, "notes": ["The remaining notes are on the crystal's structure and ground state.", "r²SCAN puts the magnetic metals Cr, Fe and Co too low in energy beside many of their compounds, so one that has been made can seem unstable, most of all where that element is among its competing phases.", "r²SCAN can give a metal moments that are too large, or that the real one lacks, and can choose the wrong order."], "caution": "The crystal's structure or ground state is in some doubt; see the notes after the results.", "structure": {"cell": {"a": 3.987, "c": 3.759}, "sites": [["Mn", "2e", 0, 0.5, 0.5], ["Fe", "1a", 0, 0, 0], ["Zn", "1c", 0.5, 0.5, 0], ["C", "1b", 0, 0, 0.5]], "relaxed_in": "r²SCAN", "starting_structure": "a calculated one from the Alexandria database"}, "values": {"is_altermagnet": false, "largest_spin_moment_within_a_sphere_μB": 2.96}, "ground_state": {"method": "r²SCAN", "program": "dft", "energy_above_hull_meV_per_atom": 38, "magnetic_order": "antiferromagnetic"}, "notes_on_the_results": {"notes": ["In the calculated order, spins are opposed in 1/4 of the Fe–Mn pairs at 2.74 Å and in 1/4 of the Mn–Mn pairs at 2.82 Å. The real crystal's pattern can be another.", "It isn't an altermagnet, since a translation takes one spin's atoms to the other's, which makes the two spins' bands the same at every k-point. None of the orders that were searched is one.", "The remaining notes are on the crystal's structure and ground state.", "In its magnetic order, a distortion strains the crystal by up to 0.9% and shifts atoms by up to 0.08 Å, which is averaged out in the structure that is given."]}}